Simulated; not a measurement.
{"formula": "YBi(BO3)2", "space_group": "R-3", "property": "band gap under pressure", "method": {"name": "r²SCAN, from cells of slightly less and more volume with the shape and atoms relaxed, at 0 K", "program": "dft", "known_error": "In our tests of r²SCAN on nine mostly stiff crystals without moments, the gap's dE/d ln V was on average 1.0 eV from the measured one and its dE/dP 7 meV per GPa, though a soft crystal's error per GPa can be many times that."}, "notes": ["The slopes leave out spin–orbit coupling, which can change them.", "The remaining notes are on the crystal's structure and ground state.", "With spin–orbit coupling a gap in r²SCAN is usually too narrow, so it needn't be nearer the real one than the gap without."], "values": {"gap_slope_with_pressure_meV_per_GPa": 26.3, "gap_slope_with_log_volume_eV": -3.51, "least_direct_gap_slope_with_log_volume_eV": -3.58, "hydrostatic_bulk_modulus_GPa": 134}, "structure": {"cell": {"a": 5.052, "c": 16.888}, "sites": [["Y", "3a", 0, 0, 0], ["Bi", "3b", 0, 0, 0.5], ["B", "6c", 0, 0, 0.2512], ["O", "18f", 0.0155, 0.2802, 0.7485]], "relaxed_in": "r²SCAN", "starting_structure": "a calculated one, made by putting other elements into a structure from the Materials Project or the Crystallography Open Database and relaxing it with the learned potential PET-OMat"}, "ground_state": {"method": "r²SCAN", "program": "dft", "energy_above_hull_meV_per_atom": 23, "band_gap_eV": 4.32, "band_gap_with_spin_orbit_eV": 3.5, "magnetic_order": "none"}, "notes_on_the_results": {"notes": ["With 2% less and more volume (steps of 0.02 in ln V), and the shape and atoms relaxed, the pressure changes by +2.77 and −2.57 GPa, which is a bulk modulus of 134 GPa. Each 1% of volume changes a by 0.18% and c by 0.64%.", "The r²SCAN gap changes by +67 meV when squeezed and by −73 meV when stretched, so dE/d ln V is −3.51 eV and dE/dP is 26.3 meV per GPa.", "The least direct gap changes by +68 meV when squeezed and by −75 meV when stretched, so its dE/d ln V is −3.58 eV and its dE/dP is 26.8 meV per GPa.", "The remaining notes are on the crystal's structure and ground state.", "Without spin–orbit coupling, a wide gap in r²SCAN of an oxide of Bi is typically within about 10% of the measured edge of absorption."]}, "run_times": {"this_property": ["r²SCAN relaxation in a fixed cell, 7 runs (10 atoms, 320 k-points): from 5 s (1 step) to 16 s (4 steps) on 16 vCPUs (AMD EPYC), summing to 63 s.", "r²SCAN single point with band energies, 3 runs (10 atoms, 81 k-points, bands at 53 k-points): 8 to 9 s each on 4 vCPUs (AMD EPYC), summing to 25 s.", "Together these used 18 vCPU-minutes."]}}